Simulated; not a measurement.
{"formula": "Tl2YBiSe4", "space_group": "P2/m", "property": "band gap", "method": {"name": "HSE06, without phonons or spin–orbit coupling, but for the values that name the coupling", "program": "dft", "known_error": "In our tests on 56 compounds of Tl, Pb or Bi, HSE06 without spin–orbit coupling missed the measured gap by 0.5 eV on average, and was usually too wide."}, "notes": ["The change that spin–orbit coupling makes to the gap is from HSE06 made self-consistent with it.", "The gap with the coupling is the one to compare with measurement.", "In our tests on 16 gaps under 4 eV, HSE06 with the coupling was 0.2 eV narrower than measured on average, and it can be 1 eV narrower in an ionic crystal.", "Coordinates of k are in the reciprocal axes of the conventional cell.", "The remaining notes are on the crystal's structure and ground state.", "The ground state's two gaps alone don't show whether spin–orbit coupling has inverted the bands."], "caution": "Some of these results are doubtful; see the notes after them.", "values": {"band_gap_eV": 0.92, "gap_type": "indirect", "valence_top_at": "zone-boundary point k = (0, 0, 0.5)", "conduction_bottom_at": "zone-boundary point k = (0.5, 0.5, −0.5)", "least_direct_gap_eV": 1.54, "least_direct_gap_at": "Γ", "band_gap_with_spin_orbit_eV": 0.36, "least_direct_gap_with_spin_orbit_eV": 0.81}, "structure": {"cell": {"a": 7.294, "b": 4.188, "c": 7.992, "beta": 107.56}, "sites": [["Tl", "1a", 0, 0, 0], ["Tl", "1e", 0.5, 0.5, 0], ["Y", "1f", 0, 0.5, 0.5], ["Bi", "1g", 0.5, 0, 0.5], ["Se", "2m", 0.23, 0, 0.7089], ["Se", "2n", 0.2551, 0.5, 0.2863]], "relaxed_in": "r²SCAN+rVV10", "starting_structure": "a calculated one from the Alexandria database"}, "ground_state": {"method": "r²SCAN+rVV10", "program": "dft", "energy_above_hull_meV_per_atom": 3, "band_gap_eV": 0.7, "band_gap_with_spin_orbit_eV": 0.15, "magnetic_order": "none"}, "notes_on_the_results": {"notes": ["In so narrow a gap the coupling may have inverted the bands, which this calculation doesn't check."]}, "run_times": {"this_property": ["HSE06 single point with band energies, 3 runs (8 atoms): from 14 s (30 k-points, bands at 6 k-points) to 23 s (72 k-points, bands at 4 k-points) on 16 vCPUs (AMD EPYC), summing to 58 s.", "HSE06+SOC single point with band energies, 2 runs (8 atoms, 45 k-points): 1.7 min (bands at 7 k-points) and 1.9 min (bands at 2 k-points) on 32 vCPUs (Intel Xeon).", "Together these used 2.2 vCPU-hours."]}}